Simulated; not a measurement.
{"series": "Ru(0001) | about 10 Å of melt-quenched TaN | another conductor", "what_changes": "that conductor, and with it the match of the lattices", "about": "These values are gathered from the members' own records, and the series may have further members that aren't given here. A pair of members is compared in the methods that have both. The methods disagree on it if two put it in opposite orders, each by more than any stated margin, and it's otherwise too close to tell if one is within that margin. Signs are counted likewise. A percentage is null where the mean size is within the margin. Agreement between methods doesn't show that they're right.", "quantities": [{"quantity": "the specific resistance at 300 K, in fΩ m²", "methods_and_checks": ["Landauer transmission at zero bias between perfect leads, by plane-wave DFT, with every method on one structure. The value is 1/G − (1/G₁ + 1/G₂)/2, where G₁ and G₂ are the ballistic conductances of the two leads alone. Each quenched film is another random sample. In our first ten, a film's three samples spanned a median 19% in resistance, and 5% (but up to 42%) in rigid work. So a difference of that size between members may be chance, however well the methods agree on it. This method missed its lab check. On sharp joins of 27 pairs of elemental metals, the main method differed from the resistances measured in cold, mostly sputtered multilayers by a factor of 1.8 on average, with 16 too high, and several off by over threefold. A magnet counted by a quarter of the sum of its two spins' resistances. Without the 4 pairs that mix most in those samples the mean factor was 1.6. Where two pairs' measurements differ by over 75%, it ordered them rightly 83% of the time. Through a layer of h-BN it was many orders of magnitude under the one measurement, whose transferred sheet may not have been in clean contact. We found no usable measurement for a conducting liner, a residue or a compound's join."], "members": [{"member": "Cu(111)", "note": "12:13 cells of Ru:Cu, with their closest rows 16° apart and strains of up to 1.4%. The film is disordered, apart from any layering: in its most ordered slice of 16 heavy atoms, the strongest Bragg peak off the normal has 0.80 of a lattice's amplitude, against 0.70 for random places. Of its 32 N atoms, the lower lead bonds to 1 and the upper to 2. Other samples, in r²SCAN: 5.03 (0.33 J/m² higher) and 4.58 (0.36 J/m² higher).", "r²SCAN": 4.76, "PBEsol": 4.4, "LAK": 4.98}, {"member": "Ru(0001)", "note": "The film is disordered, apart from any layering: in its most ordered slice of 16 heavy atoms, the strongest Bragg peak off the normal has 0.79 of a lattice's amplitude, against 0.69 for random places. Of its 32 N atoms, the lower lead bonds to 3 and the upper to none. Other samples, in r²SCAN: 4.44 (0.20 J/m² higher) and 5.32 (0.30 J/m² higher).", "r²SCAN": 4.86, "PBEsol": 4.38, "LAK": 5.33}], "agreement": {"margin": 0.02, "all methods": {"on_each_member's_sign": {"agree": 2, "disagree": 0}, "on_each_pair's_order": {"agree": 0, "disagree": 0, "too_close_to_tell": 1}}, "PBEsol against r²SCAN": {"on_each_member's_sign": {"agree": 2, "disagree": 0}, "on_each_pair's_order": {"agree": 0, "disagree": 0, "too_close_to_tell": 1}, "mean_difference": -0.42, "mean_absolute_difference_as_percent_of_the_mean_size": 8.7, "mean_absolute_difference_in_changes_between_members_as_percent_of_their_mean_size": 120.0}, "LAK against r²SCAN": {"on_each_member's_sign": {"agree": 2, "disagree": 0}, "on_each_pair's_order": {"agree": 1, "disagree": 0}, "mean_difference": 0.345, "mean_absolute_difference_as_percent_of_the_mean_size": 7.2, "mean_absolute_difference_in_changes_between_members_as_percent_of_their_mean_size": 250.0}}}, {"quantity": "the least rigid work of separation that was found, in J/m²", "methods_and_checks": ["Plane-wave DFT, at 0 K, with the other methods as single points. Each quenched film is another random sample. In our first ten, a film's three samples spanned a median 19% in resistance, and 5% (but up to 42%) in rigid work. So a difference of that size between members may be chance, however well the methods agree on it. The stack is parted at the weakest rigid cut that was found, which may run through the film, along one of its faces or just inside a lead. The rigid work of separation leaves each half's atoms as they were. Works of adhesion missed our lab check, on 12 similar pairs, nearly all with Cu. Clean cells at 0 K differed from the measurements, most of which were made hot, by 99% of their size on average (10 too high)."], "members": [{"member": "Cu(111)", "note": "12:13 cells of Ru:Cu, with their closest rows 16° apart and strains of up to 1.4%. The film is disordered, apart from any layering: in its most ordered slice of 16 heavy atoms, the strongest Bragg peak off the normal has 0.80 of a lattice's amplitude, against 0.70 for random places. Of its 32 N atoms, the lower lead bonds to 1 and the upper to 2. The cut parts the whole film cleanly from the upper lead. Other samples, in r²SCAN: 2.40 and 2.65.", "r²SCAN": 2.73, "PBEsol": 2.92, "RPBE": 2.07}, {"member": "Ru(0001)", "note": "The film is disordered, apart from any layering: in its most ordered slice of 16 heavy atoms, the strongest Bragg peak off the normal has 0.79 of a lattice's amplitude, against 0.69 for random places. Of its 32 N atoms, the lower lead bonds to 3 and the upper to none. The cut leaves 1 N of the film below it and 32 Ta + 31 N above. Other samples, in r²SCAN: 4.65 and 4.63.", "r²SCAN": 4.64, "PBEsol": 4.86, "RPBE": 3.83}], "agreement": {"margin": 0.05, "all methods": {"on_each_member's_sign": {"agree": 2, "disagree": 0}, "on_each_pair's_order": {"agree": 1, "disagree": 0}}, "PBEsol against r²SCAN": {"on_each_member's_sign": {"agree": 2, "disagree": 0}, "on_each_pair's_order": {"agree": 1, "disagree": 0}, "mean_difference": 0.205, "mean_absolute_difference_as_percent_of_the_mean_size": 5.6, "mean_absolute_difference_in_changes_between_members_as_percent_of_their_mean_size": 1.6}, "RPBE against r²SCAN": {"on_each_member's_sign": {"agree": 2, "disagree": 0}, "on_each_pair's_order": {"agree": 1, "disagree": 0}, "mean_difference": -0.735, "mean_absolute_difference_as_percent_of_the_mean_size": 19.9, "mean_absolute_difference_in_changes_between_members_as_percent_of_their_mean_size": 7.9}}}]}